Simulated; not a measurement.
{"fragment": "WBr5", "formula": "WBr5", "covered_by": "CH3*, 6 in the cell, or 4.8 a nm²", "face": "tetragonal WSi₂(112)", "about": "Part of a network of reactions for the thermal atomic layer deposition of WSi2 on itself. The slab was cut from the crystal at rev-vdW-DF2's lattice (a = 3.226, c = 7.858 Å), and is 8.4 Å thick, with its lowest 57% of atoms held and Si outermost. In rev-vdW-DF2 it had the lowest surface energy of 19 endings of 9 low-index faces that aren't polar, each in its smallest cell, at chemical potentials midway between those of the film's equilibria with its two neighbouring solids. In rev-vdW-DF2's tests of this slab with Cl, CO and an adatom, a finer k-mesh than the energies' moved an energy of adsorption by up to 0.005 eV (0.3%), a wider cell (where the site was the same) by 0.04 eV (2.4%), and more held layers by 0.09 eV (5.5%), where the percentages are of those energies' mean size. Its outer atoms shift off their symmetric places, in patterns that lie within 0.02 eV a cell of one another. The film is taken to be this form of the crystal, though it may grow in another, or be amorphous.", "method": "Plane-wave PAW DFT in our DFT code. rev-vdW-DF2 made the structures and vibrations, from starts that learned potentials proposed, and r²SCAN+rVV10, optB88-vdW and RPBE are single points on those structures. optB88-vdW is close kin to rev-vdW-DF2, so their agreement shows little. RPBE has no dispersion, so it binds large fragments too weakly, to the slab and to each other. A star marks what is adsorbed. Energies are electronic, with no zero-point energy unless they say so. PET-MAD ran with D3 dispersion. The slab is W24Si60, with its lowest 48 atoms held, in a cell of 1.24 nm² by 30 Å, with a dipole correction. Its k-mesh is 2×2 shifted for structures and 3×3 for energies, which are extrapolated from a Gaussian smearing of 0.2 eV. Each energy had a search for lower electronic states. rev-vdW-DF2's also tested for a magnet, and the other methods have spin only where it found one. In a bond or a structure the slab's atoms are marked (s) and the layer's (l), and z is from the slab's highest atom under the layer alone. Atoms count as bonded within 1.22 times the sum of their covalent radii plus 0.1 Å, and hollows of different stacking aren't told apart. Wavenumbers are with the slab held still, so by the reduced mass the stretch of a bond to one of its atoms is too low, by up to about half where that atom is much the lighter. The layer is held still too, so the stretch of a heavy atom's bond to one of its light atoms can be several times too low. The layer's copies are spectators, and whatever the equation names is added to them. Every structure has that same count, which stay whole on the slab but are arranged anew, and its energy is taken against the layer alone, as its own search arranged it, which needn't be the lowest way. What is added can squeeze the spectators into the rest of a small cell, which can cost more than on a wide face at this coverage. Only a metal atom that is added, bare or in a complex, may bond to spectators, and not if one of its ligands is their like. Any other bond to one counts as another species, and so as another step. Whether such a layer would form, or last at a process's temperature, isn't tested here.", "the_layer_alone_in_rev-vdW-DF2": {"copies_by_their_bonds": {"C to 1 Si": 6}}, "known_errors": ["Against 9 binding energies of H, O and small molecules on Ru, Rh and Ir, derived from measurements, the mean absolute error was 0.33 eV (29% of the mean size) in rev-vdW-DF2, 0.49 (43%) in r²SCAN+rVV10, 0.33 (29%) in optB88-vdW and 0.29 (25%) in RPBE. In rev-vdW-DF2, all of them were too strong. RPBE's error is mostly that of NH₃ and two alkanes, which it binds too weakly or not at all. In rev-vdW-DF2, 7 differences between them of over 0.2 eV (0.61 on average) were 25% off, and 100% had the right sign. So rev-vdW-DF2 missed our pass mark (0.2 eV and 25%, with differences under 50% off and 85% right in sign). Trends between faces are barely tested. No measured case had a halogen, a precursor or a large ligand, or was on Mo or a compound.", "In all 26 whole reactions that were checked against tabulated enthalpies (of metal halides, carbonyls and RuO₄), all four methods put the way from the gaseous precursor to the film too far uphill, by a mean 1.6 to 1.9 eV a molecule (47% to 57% of the mean size). Their spread doesn't show this error, and how it's shared among the steps is unknown.", "That check is of clean faces. Among spectators only two values were checked, water's binding among O on Ru and CO's barrier to burning among O on Rh (with 0.44 of a layer, against the measured 0.5), and the mean absolute error was 0.18 eV (20% of the mean size) in rev-vdW-DF2, 0.33 (37%) in r²SCAN+rVV10, 0.18 (21%) in optB88-vdW and 0.27 (30%) in RPBE. These are too few for a pass.", "A lower arrangement may exist. A fragment that is no step's reactant has seldom had such a start.", "Of 161 random states and tops on covered faces, a search twice as long from another seed found one lower by over 0.1 eV for 29 (18%), by 1.12 eV at most, and only a higher one for 25. It found one for 1 of the 2 that had none.", "In 14 random cases with no spin in the narrower cells, VASP's r²SCAN+rVV10 gave the saddles' heights over their two ends within 0.008 eV of this program's on average (1.0% of their mean size), and 0.04 eV at worst."], "search": "The learned potential PET-MAD relaxed 56 starts, and then 80 changes to the lowest. The starts brought the free molecule down onto the layer or into a hole in it, or took its poses from the clean face, so a lower form may lie behind a barrier. Another learned potential relaxed the lowest again. DFT relaxed 5 of the proposed structures.", "reaction": "WBr5(g) → WBr5*", "its_energy_eV": {"covered": {"rev-vdW-DF2": -0.76, "r²SCAN+rVV10": -1.06, "optB88-vdW": -0.77, "RPBE": 2.5, "range": "3.56 eV, 280% of their mean size (0.30 eV without RPBE)", "signs": "differ, but only by RPBE's"}, "clean": {"rev-vdW-DF2": -3.42, "r²SCAN+rVV10": -3.75, "optB88-vdW": -3.39, "RPBE": -1.75}}, "rise_from_the_clean_face_eV": {"rev-vdW-DF2": 2.66, "r²SCAN+rVV10": 2.7, "optB88-vdW": 2.62, "RPBE": 4.25, "range": "1.63 eV, 53% of their mean size (0.08 eV without RPBE)", "signs": "agree"}, "in_rev-vdW-DF2": {"bonded": "W to 2 Si and 1 W; Br to 1 Si and 1 W (×2); Br to 1 Si", "bonded_on_the_clean_face": "W to 2 Si and 1 W; Br to 1 Si (×4)", "bonds_to_the_slab_Å": {"W1–Si(s)": [2.45, 2.48], "W1–W(s)": [3.28], "Br2–W(s)": [2.69], "Br2–Si(s)": [2.87], "Br3–Si(s)": [2.51], "Br4–Si(s)": [2.75], "Br4–W(s)": [2.84]}, "own_bonds_Å": {"W1–Br2": 2.56, "W1–Br3": 2.68, "W1–Br4": 2.61, "W1–Br5": 2.57, "W1–Br6": 2.53}, "bader_charge_e": -1.19, "bader_charges_e": {"W1": 1.09, "Br2": -0.45, "Br3": -0.46, "Br4": -0.39, "Br5": -0.5, "Br6": -0.47}, "work_function_eV": {"the_layer_alone": 4.12, "with_it": 5.0}, "moment_of_the_cell_μB": 0.72, "wavenumbers_cm-1": "36 52 60 73 84 90 99 102 112 119 126 140 150 167 176 202 207 220", "to_the_nearest_spectators_Å": ["Br2–H(l) 2.56", "Br6–H(l) 2.57", "Br6–H(l) 3.02"], "structure_Å": "W1 0.00 0.00 1.52; Br2 -0.54 -2.49 1.33; Br3 2.38 -0.93 2.33; Br4 -2.51 0.72 1.43; Br5 -0.68 -0.26 3.98; Br6 0.98 2.24 2.16; W(s) 0.07 -1.81 -1.21; Si(s) -0.77 0.72 -0.70; Si(s) 1.93 -0.17 -0.02; Si(s) -2.59 -2.70 -0.68; W(s) -3.21 1.42 -1.23; H(l) -1.44 -4.88 1.54; H(l) -1.17 3.59 2.55; H(l) 3.79 3.32 2.38"}, "doubts": ["Some of these results are doubtful; see the notes after them."], "notes_on_the_results": {"doubts": ["WBr5*, with the layer, moves an atom of the slab by about 1.52 Å, so it doesn't simply lie on the face as that was cut."]}, "run_times": ["a search for a fragment's layers with the learned potential PET-MAD (156 atoms): 7,983 s on 16 vCPUs (AMD EPYC).", "anneals by molecular dynamics, and relaxations with a learned potential, and not DFT (108 atoms): 103 s on one shared H100.", "relaxations with a learned potential, and not DFT, 2 runs (108 to 114 atoms): 1 to 2 s each on one shared H100.", "rev-vdW-DF2 relaxation of a slab in our DFT code, 7 runs (108 to 114 atoms): 119 to 975 s each on 16 vCPUs (AMD EPYC, Intel Xeon).", "rev-vdW-DF2 single point on a slab in our DFT code, with a search for lower electronic states, 5 runs (108 atoms): 25 to 310 s each on 16 vCPUs (AMD EPYC, Intel Xeon).", "a search for a fragment's poses with the learned potential PET-MAD (90 atoms): 1,563 s on 16 vCPUs (Intel Xeon).", "a search for a fragment's poses among spectators with the learned potential PET-MAD (114 atoms): 2,429 s on 16 vCPUs (Intel Xeon).", "r²SCAN+rVV10 single point on a slab in our DFT code, with a search for lower electronic states, 2 runs (108 atoms): 257 to 475 s each on 16 vCPUs (Intel Xeon).", "optB88-vdW single point on a slab in our DFT code, with a search for lower electronic states, 2 runs (108 atoms): 39 to 44 s each on 16 vCPUs (AMD EPYC).", "RPBE single point on a slab in our DFT code, with a search for lower electronic states, 2 runs (108 atoms): 44 to 70 s each on 16 vCPUs (Intel Xeon).", "rev-vdW-DF2 single point on a slab in our DFT code, with a search for lower electronic states, 3 runs (114 atoms): 145 to 222 s each on 32 vCPUs (AMD EPYC).", "rev-vdW-DF2 force constants of an adsorbate by finite differences in our DFT code (114 atoms): 1,225 s on 16 vCPUs (Intel Xeon).", "r²SCAN+rVV10 single point on a slab in our DFT code, with a search for lower electronic states, 2 runs (114 atoms): 397 to 488 s each on 32 vCPUs (AMD EPYC).", "optB88-vdW single point on a slab in our DFT code, with a search for lower electronic states, 2 runs (114 atoms): 146 to 212 s each on 32 vCPUs (AMD EPYC, Intel Xeon).", "RPBE single point on a slab in our DFT code, with a search for lower electronic states, 2 runs (114 atoms): 157 to 415 s each on 32 vCPUs (AMD EPYC, Intel Xeon).", "rev-vdW-DF2 relaxation with a molecule's height held in our DFT code, with the learned potential PET-MAD choosing the steps, 2 runs (114 atoms): 493 to 1,481 s each on 16 vCPUs (Intel Xeon)."]}